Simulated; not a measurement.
{"material": "amorphous Si₆₆B₃₄ oxynitride with 60% N", "nominal_atomic_percent": {"B": 14.12, "N": 35.08, "O": 23.39, "Si": 27.41}, "how_its_cells_were_made": "The learned potential PET-MAD-S 1.6 cooled 6 melts of about 100 atoms (starting temperature 3800 to 4400 K) at 110 to 120 K/ps, with its pressure corrected to DFT's, to 45% of their starting temperature, and then to 300 K in a few ps. VASP, in r²SCAN+rVV10 without spin, then relaxed each glass's atoms and volume at 0 K. Springs kept the hot anions from pairing. So fast a quench leaves more disorder than a real glass has, and the composition may really crystallise or unmix.", "cell": "Number 5 of 6. One cell's values scatter about the glass's.", "atoms_in_the_cell": {"B": 14, "N": 36, "O": 23, "Si": 28}, "structure": {"method": "A learned potential's quench, last relaxed in r²SCAN+rVV10 by our DFT code.", "cubic_cell_side_angstrom": 10.588, "positions_angstrom": {"B": [[9.77, 8.23, 2.29], [3.19, 2.68, 5.32], [8.68, 4.77, 5.97], [0.99, 8.62, 4.29], [1.71, 2.71, 3.29], [3.8, 5.88, 1.12], [7.58, 9.43, 5.69], [9.41, 2.6, 6.21], [7.5, 6.93, 4.94], [10.11, 6.09, 0.64], [5.01, 5.95, 7.9], [8.2, 2.12, 10.52], [4.16, 10.54, 9.92], [1.35, 6.25, 5.28]], "N": [[9.57, 2.55, 0.25], [0.46, 2.54, 2.59], [3.99, 4.89, 7.83], [1.97, 9.69, 4.5], [6.94, 3.65, 3.33], [7.0, 2.53, 0.64], [9.42, 4.98, 7.27], [3.79, 4.67, 0.33], [8.38, 0.87, 9.67], [7.01, 10.06, 4.55], [6.39, 6.69, 3.99], [3.92, 2.38, 6.61], [4.95, 2.8, 9.27], [0.99, 7.64, 5.33], [1.35, 5.76, 6.68], [9.37, 1.6, 7.23], [8.23, 5.65, 4.91], [3.94, 9.46, 6.6], [2.18, 2.03, 4.5], [8.35, 3.36, 5.7], [5.72, 5.7, 9.19], [1.44, 0.56, 6.77], [10.08, 7.7, 7.75], [8.37, 8.79, 2.31], [5.61, 8.05, 1.71], [4.03, 5.92, 2.58], [7.78, 7.05, 8.16], [8.55, 1.18, 2.71], [3.64, 0.4, 8.66], [2.58, 3.66, 2.62], [5.33, 8.38, 9.26], [6.21, 0.76, 2.57], [3.57, 4.07, 4.99], [7.94, 9.84, 7.1], [8.01, 8.07, 5.6], [5.11, 6.94, 6.91]], "O": [[6.05, 1.88, 5.08], [4.09, 8.07, 4.16], [3.59, 7.05, 0.42], [9.83, 5.92, 9.89], [1.95, 8.61, 7.9], [1.71, 5.69, 4.1], [7.5, 7.55, 0.0], [6.37, 1.27, 7.71], [10.55, 4.98, 1.32], [3.58, 9.61, 0.17], [0.14, 8.56, 3.2], [0.09, 3.19, 5.87], [10.53, 0.55, 4.2], [5.41, 0.41, 10.3], [0.53, 0.74, 9.22], [4.27, 0.13, 4.35], [0.95, 3.16, 8.12], [4.16, 2.15, 1.12], [7.75, 6.03, 1.98], [1.63, 3.04, 0.27], [10.05, 7.31, 1.29], [5.97, 4.26, 6.04], [10.49, 0.24, 1.23]], "Si": [[5.01, 7.23, 3.15], [9.29, 6.28, 8.4], [4.57, 4.45, 9.39], [1.01, 7.52, 7.05], [6.82, 3.27, 5.06], [2.61, 10.11, 7.55], [5.77, 0.59, 4.19], [1.36, 0.61, 5.02], [8.55, 8.24, 7.22], [3.06, 4.91, 3.61], [4.78, 8.35, 7.61], [10.21, 1.08, 2.68], [0.44, 4.32, 7.05], [4.74, 1.66, 7.95], [4.4, 4.06, 6.45], [7.35, 5.33, 3.41], [0.45, 1.58, 7.81], [10.0, 0.92, 10.38], [7.19, 2.19, 2.33], [7.3, 7.61, 1.59], [3.04, 3.32, 1.05], [0.23, 3.39, 1.08], [3.58, 9.38, 4.91], [4.56, 8.33, 0.29], [6.6, 7.13, 9.32], [7.65, 10.29, 2.94], [7.94, 0.77, 7.96], [5.44, 1.98, 0.11]]}}, "density": {"method": "The volume that VASP's r²SCAN+rVV10 gave after the learned potential's quench.", "known_error": "It was 4% from the measured density (root mean square) in 45 oxide glasses and dense films.", "g_per_cm3": 2.53}, "thermal_conductivity": {"method": "Calculated by the harmonic theory of Allen and Feldman, in r²SCAN+rVV10 without spin, by our plane-wave PAW DFT code. That relaxed the cell's atoms again at its volume, to 0.003 eV/Å, and found its force constants by perturbation theory, at 500 eV and Γ. They were interpolated to 4×4×4 wavevectors, with the long-ranged forces of the Born charges. A mode's diffusivity sums its couplings to the others by the heat flux, and we gave that sum's delta function a Gaussian's standard deviation of 2 meV, which is four spacings of the lower half of the modes. The modes have Bose–Einstein statistics, and the structure is frozen at every temperature. Anharmonicity, the long free paths of sound waves, any electrons' heat and a film's interfaces are left out.", "known_error": "It usually reads low, and it failed its check on films. For about 55 bulk oxide glasses at room temperature, it gave a median 0.8 of the measured value, and 0.65 to 1.1 for eight in ten. About a quarter of those were measured as diffusivities, which we multiplied by our own heat capacities. For 19 oxide and nitride films the median was 0.8 too, but that range was 0.5 to 1.6, and it predicted the changes between one laboratory's films no better than assuming none. In–Zn and In–Ga–Zn oxides read 0.45 to 0.75, and no oxide of Hf or Zr could be checked. Other temperatures are nearly unchecked, and the cold values can be much lower still, as Si₃N₄'s was at 100 K.", "at_300_k_w_per_m_k": 1.04, "along_x_y_and_z_at_300_k_w_per_m_k": [0.931, 1.08, 1.12], "by_temperature_w_per_m_k": {"100 K": 0.422, "150 K": 0.643, "200 K": 0.812, "250 K": 0.943, "300 K": 1.04, "400 K": 1.19, "500 K": 1.28, "600 K": 1.34}}, "dielectric_response": {"method": "Perturbation theory in r²SCAN+rVV10 by our DFT code, on a shifted 2×2×2 mesh, with the ions' part from the harmonic modes at Γ. One soft mode can dominate that part in a cell.", "known_error": "These weren't themselves checked against measurements. In 356 oxide cells both constants were a median 2% above those of a method in VASP, whose static constant erred by about 25% against measured oxides. That one was 1.6 to 1.8 times too high for five of nine films with much La or Zr, and only 0.4 to 0.6 of the four highest measured constants, those of Nb₂O₅, SrTa₂O₆, LaLuO₃ and a bismuth borate.", "electronic_dielectric_constant": 3.15, "static_dielectric_constant": 5.63, "mean_born_charges_e": {"B": 2.12, "N": -2.13, "O": -1.84, "Si": 3.19}}, "run_times": ["r²SCAN+rVV10 relaxation, perturbation theory with a field and Allen–Feldman sums in our DFT code (101 atoms): 414 s on 16 vCPUs (AMD EPYC)."]}